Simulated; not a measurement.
{"formula": "Cs2Cu3FeF12", "space_group": "P1", "property": "magnetic ordering temperature, exchange couplings and magnons", "method": {"name": "r²SCAN+U (U = 3 eV on Cu and 2.5 eV on Fe) fit to collinear orders' energies, with a classical Monte Carlo", "program": "The DFT code and UppASD 6.0.2", "known_error": "On oxides and fluorides with a U it was mostly too low, and came within a quarter of the measured ordering temperature for 7 of 9 in our first test but only 1 of 11 in a second, where it gave 0.1 to 2 times the measured one, and it was far too high for a ferromagnetic iodide."}, "notes": ["These values belong to the calculated collinear order, which may well not be the real one, and another order would have others.", "The couplings are from the energies of collinear orders, with the relaxed crystal held. 22 runs were made, in cells of up to 72 atoms. The k-meshes have 16 to 32 points.", "The Curie–Weiss temperature is much rougher than an ordering temperature, and can have the wrong sign where couplings compete.", "With a U the couplings and magnons may still be too strong. Classical spins order too low, which can hide that in the temperature.", "An element's sites are numbered as they come in the structure.", "The remaining notes are on the crystal's structure and ground state.", "The crystal's structure is within 0.1 Å of space group C2/m.", "In our tests on five chlorides and bromides, the gap in r²SCAN with a U was up to 1.5 eV too narrow. We have tested no fluoride, whose gap may be several eV too narrow.", "r²SCAN+U can choose the wrong magnetic order, or give one to a crystal that really has none.", "Where Cu is beyond divalent, the gap and the moments can be false: r²SCAN with a U gave both to LaCuO₃, whose films are paramagnetic metals (Wang et al., arXiv:2504.07369, 2025).", "With a U, an order of the d orbitals can distort a crystal far more than it really does."], "structure": {"cell": {"a": 7.076, "b": 7.306, "c": 7.323, "alpha": 91.73, "beta": 118.7, "gamma": 118.65}, "sites": [["Cs", "1a", 0, 0, 0], ["Cs", "1a", 0.4865, 0.2455, 0.7265], ["Cu", "1a", 0.2434, 0.6233, 0.3614], ["Cu", "1a", 0.7423, 0.6235, 0.3617], ["Cu", "1a", 0.7426, 0.1232, 0.3613], ["Fe", "1a", 0.2425, 0.6234, 0.861], ["F", "1a", 0.0045, 0.703, 0.6986], ["F", "1a", 0.0999, 0.5467, 0.0355], ["F", "1a", 0.3862, 0.7003, 0.6877], ["F", "1a", 0.4819, 0.5458, 0.0257], ["F", "1a", 0.4878, 0.5515, 0.4227], ["F", "1a", 0.4975, 0.9328, 0.058], ["F", "1a", 0.5016, 0.9562, 0.4312], ["F", "1a", 0.6037, 0.2952, 0.2891], ["F", "1a", 0.8822, 0.9514, 0.4337], ["F", "1a", 0.9829, 0.2899, 0.2908], ["F", "1a", 0.988, 0.3139, 0.6648], ["F", "1a", 0.9969, 0.6912, 0.3027]], "relaxed_in": "r²SCAN+U (U = 3 eV on Cu and 2.5 eV on Fe)", "starting_structure": "a calculated one from the Open Quantum Materials Database"}, "values": {"neel_temperature_K": null}, "ground_state": {"method": "r²SCAN+U", "program": "dft", "energy_above_hull_meV_per_atom": 0, "magnetic_order": "antiferromagnetic"}, "notes_on_the_results": {"notes": ["Without a U, this fit gave KCuF₃ five times its measured temperature, so with spins on Cu none of the figures below is given as a value.", "They are fitted to E = −Σ J e·e over pairs of unit vectors, so a positive J favours parallel spins. There are 16 couplings, out to 6.2 Å, which take in those of longer bonds. Of the couplings, 8 are too small to tell from none, and taken as none. The fit has no separate term for 2 bonds within that reach, the shortest at 6.21 Å, so their couplings are either missing or taken in by others. The fit misses the energies by 0.89 meV per spin, where those energies span 46 meV per spin. So large a misfit could hide weak couplings that matter, so the results are rough. The spins are Cu2 1.0, Cu1 1.0, Cu3 2.0 and Fe 5.0 μB, by the orders' net moments.", "The chief couplings in meV, each with the first atom's number of such neighbours and how their spins lie: Cu2–Cu1 −7.2 (1 at 3.53 Å, parallel), −12.6 (1 at 3.55 Å, opposed); Cu1–Fe −5.4 (1 at 3.66 Å, opposed), −2.5 (1 at 3.66 Å, opposed); Cu1–Cu3 +7.5 (1 at 3.67 Å, parallel); Cu2–Fe −4.8 (1 at 3.67 Å, parallel); Cu3–Fe −35.4 (1 at 3.69 Å, opposed), −34.9 (1 at 3.69 Å, opposed).", "All of one atom's couplings add up to: Cu2 +0.62, Cu1 +20.7, Cu3 +77.7, Fe +73.3 meV. In such a sum each counts as positive where it favours this order. In the model, parallel spins lie 45 meV per spin above this order, with the structure held.", "Cooled in UppASD, the model ends in a spiral or canted state, 3.7 meV per spin below this order. That gain is 14.8% of the cooled state's energy. In that state the Cu2–Cu1 pairs at 3.53 Å that are parallel in this order have a mean cosine of −1.00, and the Cu2–Fe pairs at 3.67 Å that are parallel in this order have a mean cosine of +0.18.", "In a classical Monte Carlo (UppASD) the cooled state orders at 59 K, against 278 K in mean field. That state isn't the collinear order that was calculated. The Curie–Weiss temperature is −192 K for these classical spins.", "With the same couplings, quantum spins that all had one S would have mean-field and Curie–Weiss temperatures (S + 1)/S times as large as these classical ones. But the model's moments differ in size, and if the real spins do too, no such factor holds.", "The remaining notes are on the crystal's structure and ground state.", "The crystal's relaxation began in space group R-3m with 18 atoms in the primitive cell, and didn't keep that symmetry."]}, "run_times": {"this_property": ["r²SCAN+U single point, 22 runs (spin-polarised): from 27 s (36 atoms, 32 k-points) to 2.4 min (72 atoms, 16 k-points) on 16 vCPUs, summing to 31 min.", "UppASD, classical Heisenberg Monte Carlo temperature scan with the model's ground state (8 spins and 16 couplings per cell, supercells of some thousands of spins): 1.9 min on 16 vCPUs (AMD EPYC).", "Together these used 8.9 vCPU-hours."]}}